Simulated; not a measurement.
{"formula": "AuF", "space_group": "P2_1/m", "property": "optical response and colour of a metal", "method": {"name": "r²SCAN+rVV10", "program": "dft", "known_error": "In our tests on 21 metals, its reflectance near 633 nm missed the measured one by 4 percentage points in the median, but by 19 to 28 in copper, TiN and AuAl₂, and in an earlier test by 38 in VN."}, "notes": ["The spectrum is that of independent particles, without local fields or spin–orbit coupling. The free electrons' damping isn't calculated, but taken as 0.1 eV. The transitions between bands are smeared by 0.1 eV, and their lifetimes, which would smooth peaks and dips, are left out.", "A reflectance is a flat surface's at normal incidence, and the colour is that of its mirror reflection in daylight. They and ε are means over polarisations. The film is free-standing and has that mean ε, and the sunlight is AM1.5G. The sphere is far smaller than the wavelength, and a value for a range is a mean over photon energy."], "caution": "Some of these results are doubtful; see the notes after them.", "values": {"unscreened_plasma_energy_of_free_electrons_eV": null, "polarisation_of_plasmon_and_onset": "none, as they are those of the mean ε", "lowest_plasmon_eV": null, "interband_onset_eV": null, "reflectance_percent": {"450 nm": 32, "550 nm": 35, "633 nm": 35, "650 nm": 35}, "permittivity_at_633_nm": {"ε1": 7.4, "ε2": 9.0}, "interband_ε2": {"0.5 eV": 4.7, "0.75 eV": 4.1, "1 eV": 3.8, "1.25 eV": 4.1, "1.5 eV": 4.9, "2 eV": 8.4, "3 eV": 11, "5 eV": 3.5}, "colour_CIELAB": {"L*": 66, "a*": -1, "b*": 3, "C*": 3}, "sunlight_absorbed_by_an_opaque_piece_percent": 67, "daylight_through_a_10_nm_film_percent": 50, "width_of_hyperbolic_range_eV": 0.0, "absorption_of_a_small_sphere_in_water_um2_per_um3": {"400 to 700 nm": 10, "700 to 1350 nm": 2.5}, "mean_interband_ε2_from_800_to_2500_nm": 4.2}, "structure": {"cell": {"a": 3.151, "b": 3.327, "c": 5.586, "beta": 93.24}, "sites": [["Au", "2e", 0.1073, 0.25, 0.3462], ["F", "2e", 0.7275, 0.25, 0.8706]], "relaxed_in": "r²SCAN+rVV10", "starting_structure": "a calculated one from the Open Quantum Materials Database"}, "ground_state": {"method": "r²SCAN+rVV10", "program": "dft", "energy_above_hull_meV_per_atom": 36, "magnetic_order": "none"}, "notes_on_the_results": {"notes": ["In this method it is a semimetal, whose few free carriers depend on how the Fermi level is smeared. Their plasma energy comes out about 0.8 eV (1.0 along b, 1.0 at 5° from a and 0.4 nearly perpendicular to the ab plane), which is too rough to count as a value, and the plasmon gets none either.", "Up to 8 eV, the mean ε₂ of the transitions between bands has local peaks of 9.9 at 1.9 eV, 13 at 3.2 eV and 4.5 at 6.9 eV. It is already over 1 at 0.3 eV, the lowest energy that is looked at, so no onset is given.", "At 633 nm, by axis, ε is 3.5 + 22i along b, 6.3 + 2.8i at 25° from a and 12 + 2.2i at 22° from c. Depending on the polarisation, the reflectance runs from 22 to 53%, a contrast of 31 points.", "The absorption of a small sphere of it in water has no strong, clear peak between 0.5 and 5 eV, but rises to 44 μm² per μm³ by 5 eV. The sphere's plasmon needs ε₁ near −3.5 and a small ε₂.", "From 3.20 eV to 4.49 eV, ε₁ is negative for one polarisation and positive for another, and that is the widest of several such stretches. But to count as hyperbolic it has to be larger in size than ε₂ in both, and no such range is 0.05 eV wide. Within that stretch it comes nearest at 3.48 eV, where ε is −5.4 + 8.5i at 26° from c and 3.7 + 4.9i at 29° from a.", "r²SCAN+rVV10 puts the filled d bands of Au too high, so any transitions from them begin too low, in a true metal by some tenths of an eV. Local fields would change ε most for light polarised perpendicular to its chains.", "The remaining notes are on the crystal's structure and ground state.", "The ground state's bands, in r²SCAN+rVV10, touch or overlap only slightly, and that functional can close a real gap."]}, "run_times": {"this_property": ["r²SCAN+rVV10 single point with independent-particle optics (4 atoms, 1,008 k-points, 19 empty bands): 19 min on 4 vCPUs (AMD EPYC)."]}}